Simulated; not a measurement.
{"formula": "ZrSnSi2O7", "space_group": "C2", "property": "infrared spectrum", "method": {"name": "r²SCAN, from the harmonic vibrations at Γ and the Born charges", "program": "dft", "known_error": "In our tests of r²SCAN on 200 measured infrared and Raman lines of 41 crystals, half of the frequencies were within 1.6% and nine in ten within 7%, soft ones worst, but no intensity was compared with a measurement."}, "notes": ["By symmetry, the optical modes are 14A + 16B, seen in both Raman and infrared spectra.", "Only a few kinds of bond are examined in naming a mode's motion, so it may also stretch others.", "The lines are at their harmonic, transverse frequencies. Stability away from Γ wasn't calculated. Intensities are areas, averaged over directions and for a mole of the formula as it's written. A relative one has the largest as 100. Brackets give the direction of the field that is absorbed. Only the main shares of the kinetic energy are given.", "The values leave out spin–orbit coupling.", "The remaining notes are on the crystal's structure and ground state.", "The gap in r²SCAN is typically 20 to 30% too narrow, by our tests."], "caution": "Some of these results are doubtful; see the notes after them.", "structure": {"cell": {"a": 7.02, "b": 8.729, "c": 4.664, "beta": 100.35}, "sites": [["Zr", "2a", 0, 0, 0], ["Sn", "2a", 0, 0.3923, 0], ["Si", "4c", 0.2116, 0.6828, 0.4285], ["O", "2b", 0, 0.6304, 0.5], ["O", "4c", 0.1375, 0.1949, 0.2633], ["O", "4c", 0.1836, 0.8407, 0.2375], ["O", "4c", 0.2082, 0.0462, 0.7556]], "relaxed_in": "r²SCAN", "starting_structure": "a calculated one from the Open Quantum Materials Database"}, "values": {"infrared_active_lines": 30, "strongest_line_cm-1": 866, "its_intensity_km_per_mol": 2465, "total_intensity_km_per_mol": 12359, "highest_polar_longitudinal_frequency_cm-1": 1083, "lines": [{"frequency_cm-1": 38, "symmetry": "B (⊥ b)", "relative_intensity": 14, "raman_active": true, "kinetic_energy": "Sn 58%, O 31%"}, {"frequency_cm-1": 80, "symmetry": "B (⊥ b)", "relative_intensity": 1, "raman_active": true, "kinetic_energy": "Sn 42%, O 32%, Zr 24%"}, {"frequency_cm-1": 134, "symmetry": "B (⊥ b)", "relative_intensity": 5, "raman_active": true, "kinetic_energy": "O 65%, Sn 28%"}, {"frequency_cm-1": 150, "symmetry": "A (∥ b)", "relative_intensity": 1, "raman_active": true, "kinetic_energy": "Sn 49%, O 30%"}, {"frequency_cm-1": 156, "symmetry": "A (∥ b)", "relative_intensity": 6, "raman_active": true, "kinetic_energy": "O 79%", "motion": "bends Si₂O₇ groups"}, {"frequency_cm-1": 180, "symmetry": "A (∥ b)", "relative_intensity": 9, "raman_active": true, "kinetic_energy": "O 87%"}, {"frequency_cm-1": 201, "symmetry": "B (⊥ b)", "relative_intensity": 9, "raman_active": true, "kinetic_energy": "O 61%, Si 24%", "motion": "turns Si₂O₇ groups"}, {"frequency_cm-1": 233, "symmetry": "B (⊥ b)", "relative_intensity": 19, "raman_active": true, "kinetic_energy": "O 67%, Zr 27%"}, {"frequency_cm-1": 235, "symmetry": "A (∥ b)", "relative_intensity": 11, "raman_active": true, "kinetic_energy": "O 57%, Zr 36%"}, {"frequency_cm-1": 267, "symmetry": "B (⊥ b)", "relative_intensity": 24, "raman_active": true, "kinetic_energy": "O 50%, Zr 44%"}, {"frequency_cm-1": 292, "symmetry": "B (⊥ b)", "relative_intensity": 2, "raman_active": true, "kinetic_energy": "O 83%"}, {"frequency_cm-1": 301, "symmetry": "A (∥ b)", "relative_intensity": 24, "raman_active": true, "kinetic_energy": "O 80%, Zr 16%", "motion": "stretches Zr–O"}, {"frequency_cm-1": 358, "symmetry": "A (∥ b)", "relative_intensity": 0, "raman_active": true, "kinetic_energy": "O 87%", "motion": "bends Si₂O₇ groups"}, {"frequency_cm-1": 369, "symmetry": "B (⊥ b)", "relative_intensity": 5, "raman_active": true, "kinetic_energy": "O 91%", "motion": "bends Si₂O₇ groups"}, {"frequency_cm-1": 394, "symmetry": "B (⊥ b)", "relative_intensity": 4, "raman_active": true, "kinetic_energy": "O 95%", "motion": "bends Si₂O₇ groups"}, {"frequency_cm-1": 412, "symmetry": "B (⊥ b)", "relative_intensity": 30, "raman_active": true, "kinetic_energy": "O 52%, Si 46%", "motion": "bends Si₂O₇ groups"}, {"frequency_cm-1": 412, "symmetry": "A (∥ b)", "relative_intensity": 0, "raman_active": true, "kinetic_energy": "O 97%", "motion": "bends Si₂O₇ groups"}, {"frequency_cm-1": 458, "symmetry": "A (∥ b)", "relative_intensity": 5, "raman_active": true, "kinetic_energy": "O 69%, Si 29%", "motion": "bends Si₂O₇ groups"}, {"frequency_cm-1": 489, "symmetry": "B (⊥ b)", "relative_intensity": 2, "raman_active": true, "kinetic_energy": "O 60%, Si 34%", "motion": "bends Si₂O₇ groups"}, {"frequency_cm-1": 514, "symmetry": "A (∥ b)", "relative_intensity": 0, "raman_active": true, "kinetic_energy": "O 79%, Si 19%", "motion": "bends Si₂O₇ groups"}, {"frequency_cm-1": 535, "symmetry": "A (∥ b)", "relative_intensity": 12, "raman_active": true, "kinetic_energy": "O 63%, Si 33%", "motion": "bends Si₂O₇ groups"}, {"frequency_cm-1": 550, "symmetry": "B (⊥ b)", "relative_intensity": 19, "raman_active": true, "kinetic_energy": "O 61%, Si 30%", "motion": "bends Si₂O₇ groups"}, {"frequency_cm-1": 662, "symmetry": "A (∥ b)", "relative_intensity": 4, "raman_active": true, "kinetic_energy": "Si 68%, O 32%", "motion": "stretches Si–O symmetrically"}, {"frequency_cm-1": 855, "symmetry": "B (⊥ b)", "relative_intensity": 25, "raman_active": true, "kinetic_energy": "O 88%", "motion": "stretches Si–O"}, {"frequency_cm-1": 866, "symmetry": "B (⊥ b)", "relative_intensity": 100, "raman_active": true, "kinetic_energy": "O 58%, Si 42%", "motion": "stretches Si–O antisymmetrically"}, {"frequency_cm-1": 871, "symmetry": "A (∥ b)", "relative_intensity": 84, "raman_active": true, "kinetic_energy": "O 65%, Si 35%", "motion": "stretches Si–O antisymmetrically"}, {"frequency_cm-1": 887, "symmetry": "B (⊥ b)", "relative_intensity": 47, "raman_active": true, "kinetic_energy": "O 59%, Si 41%", "motion": "stretches Si–O antisymmetrically"}, {"frequency_cm-1": 899, "symmetry": "A (∥ b)", "relative_intensity": 7, "raman_active": true, "kinetic_energy": "O 61%, Si 39%", "motion": "stretches Si–O antisymmetrically"}, {"frequency_cm-1": 960, "symmetry": "A (∥ b)", "relative_intensity": 0, "raman_active": true, "kinetic_energy": "O 82%, Si 18%", "motion": "stretches Si–O symmetrically"}, {"frequency_cm-1": 1027, "symmetry": "B (⊥ b)", "relative_intensity": 30, "raman_active": true, "kinetic_energy": "O 86%", "motion": "stretches Si–O antisymmetrically"}]}, "ground_state": {"method": "r²SCAN", "program": "dft", "energy_above_hull_meV_per_atom": 100, "magnetic_order": "none"}, "notes_on_the_results": {"notes": ["The second strongest line, at 871 cm⁻¹, is 84% as strong as the strongest, so a small error could make them change places.", "The Born charges, as means over directions and each element's atoms, are 5.19 for Zr, 3.42 for Sn, 3.83 for Si and −2.33 for O. A line's dipole needn't follow from the mean Born charges, since their principal values run from 2.35 to 4.24 for Sn and from −3.77 to −1.12 for O.", "The polar mode at 38 cm⁻¹ is so soft that a small error in the forces would move it far."]}, "run_times": {"this_property": ["r²SCAN DFPT Γ-point phonons, permittivity and Born charges with their ground state (11 atoms, 75 k-points, further k-points of its own for the field's response): 45 s on 16 vCPUs (Intel Xeon)."]}}